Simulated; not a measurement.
{"formula": "LiNbO3", "space_group": "R3c", "property": "a dopant's or impurity's charge states, levels and formation energy", "of": {"defect": "interstitial P"}, "series": ["Guests between the atoms in LiNbO3 (R3c)", "P between the atoms in different crystals"], "results": {"r²SCAN": {"method": {"name": "r²SCAN supercell at one k-point, searched from several starting structures in PBEsol, corrected for its size, and set against HSE06's band edges, with the energies of the states that are stable or nearly so from a larger supercell of 190 atoms", "program": "VASP 6.6.1 for the supercells and the alignment of the band edges, and our DFT code for the host's permittivities, gap in HSE06 and competing phases, with our own scripts for the search, the relaxations and the size correction", "known_error": "As it's run here, against 10 measured levels of interstitials (all in Si or Ge), this method was 0.08 eV off on average, or 7% of the gap (18% at worst), where guessing mid-gap is 27% off. Any that it didn't find in the gap (2) count as at its edge. That passed our mark. The tests of the method as it's run here weren't blind: the calculation, and our rules for which values count, were refined after results on those cases had been seen, though nothing was fitted to them. Formation energies were checked only for 8 interstitial 3d metals in Si, and were 0.43 eV (16%) from measured ones on average, and mostly too low.", "formation_energies": "They are VASP's, all lowered by 0.14 eV, which is our DFT code's difference from it on single points at a charge of +5, each with its own elements. That is because VASP's PAW files here are lighter. At a charge of +2 the shifted energy still lies about 0.24 eV below our DFT code's."}, "values": {"host_band_gap_in_HSE06_eV": 5.03, "stable_charges": null, "transition_levels": [{"charges": "+5/+3", "above_valence_band_eV": 2.89, "below_conduction_band_eV": 2.14}, {"charges": "+3/+2", "rests_on": "the carrier's orbital in the distorted cell without it, which avoids self-interaction", "above_valence_band_eV": 4.28, "below_conduction_band_eV": 0.75, "kind": "electron localised at the defect"}, {"charges": "+2/+1", "above_valence_band_eV": null, "below_conduction_band_eV": null}], "formation_energy_with_fermi_level_at_valence_band_top_eV": {"+5": -14.98, "+4": -11.41, "+3": -9.21, "+2": -4.94, "+1": null}, "formation_energy_with_fermi_level_in_mid_gap_eV": -2.41, "growth_for_these_energies": {"favours_the_defect": "most", "chemical_potentials_from_elements_at_0_K_eV": {"P": -0.66}, "in_equilibrium_with": ["solid NbP from the Materials Project", "solid Li₃PO₄ from the Materials Project", "solid LiNb₃O₈ from the Materials Project"]}, "unpaired_electrons": {"+5": 0, "+3": 0, "+2": 1}, "capture_of_a_carrier": {"charge_before": 2, "captures": "hole", "zero_phonon_line_eV": 4.27, "relaxation_energy_eV": 0.61, "mean_phonon_energy_meV": 88, "huang_rhys_factor": 7.0, "classical_barrier_to_nonradiative_capture_eV": 5.46, "emission_peak_if_radiative_eV": 3.66, "emission_width_at_300_K_eV": 0.57}}, "bader_charges": {"method": "Bader's partition of r²SCAN's density in our DFT code, on VASP's structures and spins, in units of e. They are usually much smaller than formal charges.", "by_the_cell's_charge": {"+5": {"guest": 3.88, "nearest_neighbours": [{"element": "O", "count": 4, "mean_charge": -1.51, "in_the_perfect_crystal": -1.26}]}, "+3": {"guest": 2.69, "nearest_neighbours": [{"element": "O", "count": 3, "mean_charge": -1.5, "in_the_perfect_crystal": -1.26}]}, "−1": {"guest": 0.15, "nearest_neighbours": [{"element": "O", "count": 2, "mean_charge": -1.31, "in_the_perfect_crystal": -1.26}]}}}, "second_code": {"method": "Our DFT code repeated the stable states in r²SCAN as single points on VASP's structures and spins, with its own PAW files and its own energies of the elements. It then searched each for a lower electronic state, with the spin free and the atoms held. The structures, the band edges, any change in a larger supercell and any hydrogen-like estimate are taken from the first calculation, so those aren't checked. For a localised carrier only the closed shell at its structure was repeated, since its energy is taken from that.", "levels_above_valence_band": {"(+5/+3)": {"VASP_eV": 2.89, "dft_eV": 2.97, "difference_as_percent_of_the_gap": 1.6}, "(+3/+2)": {"VASP_eV": 4.28, "dft_eV": 4.35, "difference_as_percent_of_the_gap": 1.6}}, "formation_energy_from_the_elements_in_mid_gap": {"VASP_eV": -2.93, "dft_eV": -3.07, "difference_as_percent": -4.7}, "search_by_charge": {"+5": "It found no state more than 0.05 eV lower.", "+3": "It found no state more than 0.05 eV lower.", "−1": "It found no state more than 0.05 eV lower."}}}, "HSE06": {"method": {"name": "HSE06 supercell at one k-point, with the atoms relaxed from where r²SCAN left them after a search in PBEsol, and corrected for its size, with r²SCAN's changes of energy in a larger supercell of 190 atoms", "program": "Our DFT code, after the semilocal runs in VASP 6.6.1, with our own scripts for the search, the relaxations and the size correction", "known_error": "As it's run here, against 9 measured levels of interstitials (all in Si or Ge), this method was 0.13 eV off on average, or 12% of the gap (28% at worst), where guessing mid-gap is 26% off. Any that it didn't find in the gap (2) count as at its edge. That missed our pass mark, since it lacked over a fifth of the levels. It gave no value for 1 more. The tests of the method as it's run here weren't blind: the calculation, and our rules for which values count, were refined after results on those cases had been seen, though nothing was fitted to them."}, "values": {"host_band_gap_eV": 5.13, "stable_charges": null, "transition_levels": [{"charges": "+5/+3", "above_valence_band_eV": 3.04, "below_conduction_band_eV": 2.09}, {"charges": "+3/+2", "above_valence_band_eV": 4.45, "below_conduction_band_eV": 0.68}, {"charges": "+2/-2", "above_valence_band_eV": null, "below_conduction_band_eV": null}], "capture_of_a_carrier": {"charge_before": 2, "captures": "hole", "zero_phonon_line_eV": 4.45, "relaxation_energy_eV": 0.54, "mean_phonon_energy_meV": 92, "huang_rhys_factor": 5.9, "classical_barrier_to_nonradiative_capture_eV": 7.1, "emission_peak_if_radiative_eV": 3.91, "emission_width_at_300_K_eV": 0.54}}}, "DD-RSH-CAM": {"method": {"name": "DD-RSH-CAM supercell at one k-point, with the atoms relaxed from where r²SCAN left them after a search in PBEsol, and corrected for its size, with r²SCAN's changes of energy in a larger supercell of 190 atoms", "program": "Our DFT code, after the semilocal runs in VASP 6.6.1, with our own scripts for the search, the relaxations and the size correction", "known_error": "As it's run here, against 9 measured levels of interstitials (all in Si or Ge), this method was 0.23 eV off on average, or 20% of the gap (54% at worst), and mostly too high, where guessing mid-gap is 26% off. Any that it didn't find in the gap (2) count as at its edge. That missed our pass mark, since it lacked over a fifth of the levels. It gave no value for 1 more. The tests of the method as it's run here weren't blind: the calculation, and our rules for which values count, were refined after results on those cases had been seen, though nothing was fitted to them."}, "values": {"host_band_gap_eV": 6.19, "stable_charges": null, "transition_levels": [{"charges": "+5/+3", "above_valence_band_eV": 3.87, "below_conduction_band_eV": 2.33}, {"charges": "+3/+2", "above_valence_band_eV": 5.08, "below_conduction_band_eV": 1.11}, {"charges": "+2/-2", "above_valence_band_eV": null, "below_conduction_band_eV": null}], "capture_of_a_carrier": {"charge_before": 2, "captures": "hole", "zero_phonon_line_eV": 5.08, "relaxation_energy_eV": 0.76, "mean_phonon_energy_meV": 101, "huang_rhys_factor": 7.5, "classical_barrier_to_nonradiative_capture_eV": 6.18, "emission_peak_if_radiative_eV": 4.33, "emission_width_at_300_K_eV": 0.67}}}}, "agreement": "This defect has no settled list of stable charges in r²SCAN, HSE06 or DD-RSH-CAM, so the functionals aren't compared on those, or on whether it has donor or acceptor levels. Of the levels that can be compared, (+5/+3) differs most: r²SCAN, HSE06 and DD-RSH-CAM put it 57%, 59% and 63% of the way up their gaps, and differ by 6% of the gap. Levels that aren't settled in r²SCAN, HSE06 and DD-RSH-CAM are left out of this comparison, and may differ more. These results aren't independent: the hybrids start from r²SCAN's structures and spins, or from each other's, and try no other charge, and r²SCAN takes HSE06's band edges.", "formation_energy_from_the_elements_in_mid_gap": {"about": "The guest comes from its element at 0 K, and any atom that it replaces returns to its own, so no compound limits their chemical potentials. The Fermi level is in the middle of HSE06's gap, and each method has its own lowest charge there. The elements have r²SCAN's structures and magnetic orders in each method, but for weak moments and moves worth under 0.05 eV, and any change that r²SCAN found in a larger supercell is added in each. Unless it's noted otherwise, the r²SCAN and rev-vdW-DF2 values are VASP's, shifted by our DFT code's difference from it on single points in r²SCAN. The HSE06 value comes from the same code and supercells as its levels, with no dispersion forces. The rev-vdW-DF2 value comes from single points in VASP on r²SCAN's structures and spins, at each charge within 0.5 eV of the lowest in r²SCAN. HSE06's and rev-vdW-DF2's formation energies haven't been checked against measurements.", "r²SCAN": {"program": "VASP, shifted towards our DFT code", "charge": 5, "energy_eV": -3.07}, "HSE06": {"no_value": "It isn't settled in this method."}, "rev-vdW-DF2": {"program": "VASP, shifted towards our DFT code", "charge": 5, "energy_eV": -2.4}, "agreement": {"on_the_sign": "they agree", "spread_eV": 0.67, "spread_as_percent_of_the_mean_size": 24}}, "explaining_quantities": {"about": "These are for the first supercell, and the charges that came out stable, except those whose energy is only an estimate. Each functional relaxes from the last one's structure, and stops once it's predicted to gain under 8 meV more (16 in r²SCAN, after its first step), so distances may be a few hundredths of an Å off its own minimum, or still the last one's. One k-point can split bonds that should be equal, by as much as 6% for a soft centre in a narrow gap, and so a splitting of that size doesn't show a real distortion. A guest's move off its site may be false too. Orbitals are Kohn–Sham ones at the supercell's one k-point, which misses the band edges, and count from that functional's own valence-band top with no correction for the cell's charge, so they aren't transition levels. The nearest atoms needn't all be bonded.", "host_band_edges_on_r²SCAN's_structure_with_the_mean_potentials_aligned": {"r²SCAN": {"valence_band_top_eV": 0.0, "conduction_band_bottom_eV": 3.94}, "HSE06": {"valence_band_top_eV": -0.71, "conduction_band_bottom_eV": 4.32}}, "host_static_permittivity_in_r²SCAN_principal_values": [24.3, 39.6, 39.6], "r²SCAN": {"moments_and_shares": "within VASP's atomic spheres", "by_charge": {"+5": {"is_settled": false, "nearest_atoms_Å": {"O": [1.53, 1.53, 1.54, 1.58]}, "largest_move_of_a_host_atom_Å": 1.64, "the_cell's_moment_μB": 0, "highest_filled_orbital": {"eV": 0.08, "percent_on_the_guest": 0}, "lowest_empty_orbital": {"eV": 3.68, "percent_on_the_guest": 0}}, "+3": {"is_settled": false, "nearest_atoms_Å": {"O": [1.56, 1.56, 1.56], "Nb": [2.5]}, "largest_move_of_a_host_atom_Å": 1.52, "the_cell's_moment_μB": 0, "highest_filled_orbital": {"eV": 1.35, "percent_on_the_guest": 18}, "lowest_empty_orbital": {"eV": 3.62, "percent_on_the_guest": 0}}, "+2": {"is_settled": false, "nearest_atoms_Å": {"O": [1.56, 1.57, 1.57], "Nb": [2.48]}, "largest_move_of_a_host_atom_Å": 1.5, "percent_of_the_trapped_carrier_on_the_guest": 0}, "-1": {"is_settled": false, "nearest_atoms_Å": {"O": [1.83, 1.98], "Li": [2.29], "Nb": [2.36]}, "largest_move_of_a_host_atom_Å": 1.13, "the_cell's_moment_μB": 0, "highest_filled_orbital": {"eV": 2.35, "percent_on_the_guest": 31}, "lowest_empty_orbital": {"eV": 3.75, "percent_on_the_guest": 0}}}}, "HSE06": {"moments_and_shares": "Hirshfeld's and Voronoi's, in our DFT code", "by_charge": {"+5": {"is_settled": false, "nearest_atoms_Å": {"O": [1.54, 1.54, 1.55, 1.57]}, "largest_move_of_a_host_atom_Å": 1.67, "the_cell's_moment_μB": 0, "highest_filled_orbital": {"eV": 0.09, "percent_on_the_guest": 0}, "lowest_empty_orbital": {"eV": 4.96, "percent_on_the_guest": 0}}, "+3": {"is_settled": false, "nearest_atoms_Å": {"O": [1.57, 1.57, 1.57], "Nb": [2.48]}, "largest_move_of_a_host_atom_Å": 1.5, "the_cell's_moment_μB": 0, "highest_filled_orbital": {"eV": 1.46, "percent_on_the_guest": 26}, "lowest_empty_orbital": {"eV": 4.9, "percent_on_the_guest": 0}}, "+2": {"is_settled": false, "nearest_atoms_Å": {"O": [1.56, 1.57, 1.58], "Nb": [2.48]}, "largest_move_of_a_host_atom_Å": 1.5, "the_cell's_moment_μB": 1, "moment_on_the_guest_μB": 0.0, "highest_filled_orbital": {"eV": 3.87, "percent_on_the_guest": 0}, "lowest_empty_orbital": {"eV": 5.05, "percent_on_the_guest": 0}}, "-2": {"is_settled": false, "nearest_atoms_Å": {"O": [1.77, 2.0], "Li": [2.27], "Nb": [2.38]}, "largest_move_of_a_host_atom_Å": 1.08, "the_cell's_moment_μB": 1, "moment_on_the_guest_μB": 0.01, "highest_filled_orbital": {"eV": 3.79, "percent_on_the_guest": 2}, "lowest_empty_orbital": {"eV": 5.08, "percent_on_the_guest": 1}}}}, "DD-RSH-CAM": {"moments_and_shares": "Hirshfeld's and Voronoi's, in our DFT code", "by_charge": {"+5": {"is_settled": false, "nearest_atoms_Å": {"O": [1.53, 1.52, 1.53, 1.55]}, "largest_move_of_a_host_atom_Å": 1.69, "the_cell's_moment_μB": 0, "highest_filled_orbital": {"eV": 0.09, "percent_on_the_guest": 0}, "lowest_empty_orbital": {"eV": 6.02, "percent_on_the_guest": 0}}, "+3": {"is_settled": false, "nearest_atoms_Å": {"O": [1.56, 1.56, 1.56], "Nb": [2.49]}, "largest_move_of_a_host_atom_Å": 1.49, "the_cell's_moment_μB": 0, "highest_filled_orbital": {"eV": 1.68, "percent_on_the_guest": 28}, "lowest_empty_orbital": {"eV": 5.96, "percent_on_the_guest": 0}}, "+2": {"is_settled": false, "nearest_atoms_Å": {"O": [1.55, 1.55, 1.56], "Nb": [2.49]}, "largest_move_of_a_host_atom_Å": 1.49, "the_cell's_moment_μB": 1, "moment_on_the_guest_μB": 0.0, "highest_filled_orbital": {"eV": 3.82, "percent_on_the_guest": 0}, "lowest_empty_orbital": {"eV": 6.13, "percent_on_the_guest": 0}}, "-2": {"is_settled": false, "nearest_atoms_Å": {"O": [1.72, 2.02], "Li": [2.29], "Nb": [2.36]}, "largest_move_of_a_host_atom_Å": 1.08, "the_cell's_moment_μB": 1, "moment_on_the_guest_μB": 0.01, "highest_filled_orbital": {"eV": 3.81, "percent_on_the_guest": 2}, "lowest_empty_orbital": {"eV": 6.14, "percent_on_the_guest": 1}}}}}, "structure": {"host": {"relaxed_in": "r²SCAN", "relaxed_by": "our DFT code", "cell": {"a": 5.138, "c": 13.884}, "sites": [["Li", "6a", 0, 0, 0], ["Nb", "6a", 0, 0, 0.2181], ["O", "18b", 0.0448, 0.3435, 0.2812]], "starting_structure": "a measured one from the Crystallography Open Database"}, "defect_in_r²SCAN": {"supercell_vectors_Å": [[-5.138, -8.899, 0.0], [-10.275, 0.0, 0.0], [-5.138, -2.966, -9.256]], "the_16_nearest_atoms_from_the_guest_by_charge_Å": {"+5, not settled": [["O", 0.78, -1.11, 0.71], ["O", -1.36, 0.43, 0.57], ["O", 0.89, 1.26, 0.09], ["O", -0.38, -0.77, -1.33], ["Li", 0.29, 0.53, -2.51], ["Nb", 0.18, -2.81, -0.44], ["O", -0.83, 2.02, -1.83], ["Li", -2.33, -1.15, 1.31], ["O", 2.2, 0.4, -1.96], ["Li", 2.63, -1.02, 1.39], ["Nb", -2.42, 1.98, -0.41], ["O", -0.8, -1.09, 2.88], ["O", -1.46, -2.85, 0.49], ["Li", 0.2, 3.01, 1.2], ["Nb", 2.85, 1.75, -0.49], ["O", -0.43, 1.93, 2.89]], "+3, not settled": [["O", 0.79, 1.22, -0.58], ["O", 0.66, -1.29, -0.57], ["O", -1.45, 0.07, -0.57], ["Nb", 0.0, 0.0, 2.5], ["O", -1.05, -1.51, 1.95], ["O", -0.79, 1.67, 1.95], ["O", 1.83, -0.15, 1.96], ["Li", 0.01, 0.01, -2.69], ["Li", 2.53, -1.45, 0.32], ["Li", -2.53, -1.46, 0.32], ["Li", 0.0, 2.92, 0.32], ["Nb", -0.07, -3.05, -1.41], ["Nb", -2.61, 1.59, -1.41], ["Nb", 2.68, 1.47, -1.42], ["O", -0.92, -1.68, -2.8], ["O", -1.0, 1.64, -2.81]], "+2, not settled": [["O", 0.79, 1.21, -0.58], ["O", 0.65, -1.31, -0.58], ["O", -1.46, 0.07, -0.58], ["Nb", -0.02, 0.0, 2.48], ["O", -1.04, -1.52, 1.93], ["O", -0.8, 1.66, 1.93], ["O", 1.83, -0.15, 1.95], ["Li", 0.02, 0.0, -2.68], ["Li", 0.01, 2.88, 0.32], ["Li", 2.51, -1.45, 0.31], ["Li", -2.51, -1.46, 0.32], ["Nb", -2.61, 1.6, -1.42], ["Nb", -0.09, -3.08, -1.43], ["O", -0.92, -1.67, -2.81], ["O", -1.0, 1.62, -2.82], ["Nb", 2.72, 1.45, -1.46]], "-1, not settled": [["O", -0.61, -0.9, -1.47], ["O", 0.28, 1.37, 1.4], ["Li", 1.23, -1.21, 1.51], ["Nb", 0.98, 2.12, -0.34], ["Nb", -1.52, 0.49, 1.84], ["Li", -1.58, 0.67, -2.0], ["O", 1.72, 0.68, -1.88], ["O", -2.44, -1.07, 0.69], ["O", 0.02, -2.74, 0.58], ["O", -0.56, 2.28, -1.82], ["Nb", -1.67, -2.49, -0.28], ["Nb", 1.14, -0.91, -2.71], ["O", -0.59, -0.82, 2.94], ["O", 2.92, -0.9, 0.59], ["O", -2.49, 1.9, 0.63], ["O", 2.73, 1.82, 0.5]]}}}, "notes": {"on all the methods": ["Charges from +5 to −3 were calculated, in a supercell of 80 atoms whose images lie 10.3 Å apart. There, at one mean-value k-point, away from Γ, VASP relaxed 118 defect structures with PBEsol, and then, with r²SCAN, the best at each charge that the defect held. A relaxation stops, often at its first step in the second functional, once it is predicted to gain under 4 meV more in the first or 8 meV in the second (16 after its first step), and that gain is counted. One that runs out of steps may have up to 50 meV left. The size correction (after Kumagai and Oba) uses a static permittivity of 24 to 40 by axis. Of the structures in PBEsol, 60 began from random places, at charges of +5, +3, +2, −1 and −2, and ten of these came to no usable end. Where PBEsol left other forms near the best there, the lowest few were relaxed in r²SCAN too. Last, ten in PBEsol began from the best structure of a nearby charge. That stage, with its finds carried to nearby charges, lowered the first supercell's own state by 0.17 eV at −1 and 0.21 eV at −2. Since the first supercell's size can decide between close structures, four more of them, at charges of +5, −1 and −2, were relaxed in r²SCAN in a larger one too. For the charge +5 such a structure lies 0.28 eV (6% of HSE06's gap) below the earlier choice there, and 0.11 eV below it in the first supercell. It takes that one's place in both cells. A structure that was replaced didn't go on to the hybrids, in which it could be the lower.", "Only its likeliest places and some random ones were calculated, so a lower one may have been missed.", "A guest that takes a host atom's site, and leaves that atom between the others, can count as this defect too, but the search often misses such forms. The values aren't compared with those of the two as separate defects, which may cost less.", "Only the nearest neighbours are listed, so longer bonds may be left out.", "Every value leaves out spin–orbit coupling, which in r²SCAN narrows the host's gap by 0.04 eV (1%).", "The host was relaxed with its symmetry kept. On a coarser k-mesh that both codes took, VASP's gap with the supercell's PAW files differs from our DFT code's in HSE06 by −0.108 eV (−2.2%), and in DD-RSH-CAM by −0.125 eV (−2.1%). The conduction-band bottom is set by our DFT code's gap, so depths below it from VASP's cells would change by as much against VASP's own.", "DD-RSH-CAM's share of exact exchange comes from the electronic permittivity in r²SCAN, and wasn't made self-consistent. Fitted to the screening in the random-phase approximation on r²SCAN's bands, its inverse range is 1.40 Å⁻¹.", "The search can still miss a lower structure. In 91 settled defects of a random sample, twelve further random starting structures at each charge that they held lowered the least energy at some Fermi level by over 0.1 eV in 11, in r²SCAN's first supercell. The median of those falls was 0.4 eV (17% of the gap), and the largest 1.9 eV. Counting unstable charges too, 27 of 424 states fell by over 0.1 eV. This record's values include no such further random structures.", "At a charge of −1 and −2, the stage with random starts replaced the search's earlier state, for a gain of under 0.5 eV. That earlier state may not have gone on to any larger supercell or hybrid, where it could be the lower. ", "To scale any error here, 0.1 eV is 2% of this crystal's gap in HSE06. The tests and other runs of ours that the methods' notes cite mostly used earlier builds of the programs."], "on r²SCAN": ["Aligned by the mean electrostatic potential, HSE06's valence-band top lies 0.71 eV below r²SCAN's, and its conduction-band bottom 0.38 eV above r²SCAN's, whose gap is 3.94 eV with the supercell's settings. Unless it is said below, a deep level stays put while those edges move, so its depth changes by that edge's shift.", "With r²SCAN, VASP also relaxed the states that are stable or nearly so in a larger supercell, of 190 atoms whose images lie 13.7 Å apart, and corrected them likewise. That changed their energies by +0.38 eV at +5, −0.06 eV at +4, −0.10 eV at +3, +0.05 eV at +2, +0.07 eV at +2 with the electron trapped, −0.11 eV at +1 and −0.10 eV at −1. The results include those changes, while the structures are the first cell's. Any other charge takes the change of the nearest one that was repeated without a trapped carrier, or of that one's earlier structure where the larger cell chose another. Counting from the valence-band top, and with the structures that the larger cell chose, the first cell alone gave (+5/+3) at 3.12 eV; (+3/+2) at 4.10 eV; (+2/−1) unsettled at 4.84 eV. A still larger cell might move (+5/+3), (+3/+2) and the formation energy by up to as much again, either way.", "The level (+5/+3) takes more than one electron at once (negative U), and there the charge +4 lies 0.68 eV higher. At the level (+3/+2) the electron is localised on a single Nb (one with 6 O neighbours). Its energy is taken from the orbital that it fills, in the distorted cell with that orbital empty, since r²SCAN would spread it out, and moves with the conduction-band bottom from r²SCAN to HSE06. The level (+2/+1) isn't given: a further electron may well be held like the one before it, but this method can't show how deeply.", "At a charge of −1, it has 2 O at 1.83 to 1.98 Å, and one O atom has moved 1.1 Å away from it. At a charge of +3, it has 3 O at 1.56 Å, and one Nb atom has moved 1.5 Å away from it. At a charge of +5, it has 4 O at 1.53 to 1.58 Å, and one Nb atom has moved 1.6 Å away from it. At a charge of +2 the defect has the localised electron. 45% of its orbital is on one Nb, with 29% in all on three more Nb nearby. The first Nb's 6 bonds to O, of 1.93 to 2.07 Å, change by between −0.04 and +0.08 Å.", "From its element at 0 K, whatever else that would form, it costs 0.66 eV less.", "At a charge of +2 the defect can capture a hole from the valence-band top, which frees 4.27 eV. The atoms then move, by 1.1 amu^½ Å in mass-weighted distance, and give 0.61 eV to phonons, so the emission peaks at 3.66 eV. That relaxation includes its change of −0.02 eV from the first supercell to the larger one in r²SCAN, since that cell changed the two charges' energies unequally. Of the first supercell's 0.63 eV, 0.43 eV is the correction for the cell's size, mostly for the ions' polarisation beyond it. The motion and its forces are only those within the cell. By the forces that set off that motion, the phonons' mean energy is 88 meV, and so the Huang–Rhys factor is 7.0. That makes the band 0.55 eV wide at half its height in the cold, and 0.57 eV at 300 K. The two states' parabolas cross 5.5 eV up, which is the classical barrier to capture without light. Any error in HSE06's gap passes into these energies. Stiff modes rule the phonons' mean energy, so the Huang–Rhys factor is a lower bound. The hole is taken from its band's edge, though by this method it first traps itself in this crystal, by 0.74 eV, which would lower the zero-phonon line by as much. In our tests of an earlier version of this method in GaN, emission peaks were 0.15 to 0.9 eV too low, or 4 to 26% of its gap.", "At a charge of +5 the correction for the cell's size is 1.4 eV. It takes the charge as a point, and hasn't been tested here at so high a charge, so what rests on that state is less sure than usual.", "These further numbers aren't settled. States at a charge of 0 and −2 aren't counted, since this method can't put a further, loosely held electron on the same footing as the trapped first one. If they are counted, then by r²SCAN's own states, at +5, +4, +3, +2, +1, 0, −1 and −2, without the trapped one, the metastable (+1/0) lies 0.40 eV below the conduction-band bottom, (+2/−1) lies 0.35 eV below the conduction-band bottom, (−1/−2) lies 0.25 eV below the conduction-band bottom and (+2/+1) lies 0.77 eV inside the conduction band. A carrier in a wide orbital is counted from its band edge there, and moves with it from r²SCAN to HSE06. The energy of so spread an electron depends on the cell. At its one k-point, the perfect crystal's lowest empty level lies 0.00 eV above the conduction-band bottom.", "By this method an electron also traps itself in the perfect crystal, by 0.37 eV, so no more than the rest of its depth binds it to the defect. Whether a charge more negative than +1 is stable isn't known, since that turns on an energy that this method can't give.", "These numbers aren't settled, and are only for information. The charges that came out stable are +5, +3, +2 and −1. With the Fermi level at the valence-band top, the formation energy came out at 0.04 eV or less at a charge of +1 and 9.40 eV at −1. A bound isn't a run's energy, but that of the next charge with a weakly bound carrier added. Counted from the valence-band top, the runs put the level (+2/−1) at 4.78 eV.", "O₂ is taken as no richer than at 1000 K and 1 bar, and all else is at 0 K. With the Fermi level less than 3.07 eV above the valence-band top its energy is below zero, so it would form until it had pushed the Fermi level back.", "In such a compound of Nb, HSE06's gap may be too wide as well as too narrow, and the levels' depths err with it. The edges' error also passes into the formation energies of charged states, and of those with a shallow or localised carrier.", "The chemical potentials rest on energies at 0 K in r²SCAN, by our DFT code, of the elements, the host and any competing phases, each relaxed within its symmetry and searched for lower magnetic states in small cells. Those phases were picked from lists of known and predicted crystals by earlier calculations and learned potentials' estimates, so one may have been missed. Unmeasured cells that seem to be only the host with a little of the guest weren't counted."], "on HSE06": ["Our DFT code then relaxed the perfect cell and nine of the defect's structures in HSE06, on the same lattice. The perfect cell's atoms moved by up to 0.06 Å, which gained 0.96 eV, and the defect's structures were given the same moves beforehand. The valence-band top and the gap of 5.13 eV are HSE06's by our DFT code for the crystal's own cell, whose atoms were relaxed likewise, but on a k-mesh and with its symmetry kept. That widened the gap by 0.10 eV.", "At each structure's end our DFT code searched for a lower electronic state, with the net spin free. The atoms were held in that search, so it can miss a state that is lower only once they have moved. For the states that count it found none more than 0.03 eV lower.", "With r²SCAN, VASP also relaxed the states that are stable or nearly so in a larger supercell, of 190 atoms whose images lie 13.7 Å apart, and corrected them likewise. That changed their energies by +0.38 eV at +5, −0.06 eV at +4, −0.10 eV at +3, +0.07 eV at +2, −0.11 eV at +1 and −0.10 eV at −1. HSE06 wasn't run in that cell, and its energies at those charges are given the same changes. A still larger cell might move a level by up to as much again, either way. Any other charge takes the change of the nearest one that was repeated without a trapped carrier, or of that one's earlier structure where the larger cell chose another. Where its own electron is spread and not trapped, that state takes the change of the one without it.", "As the Fermi level rises through the gap, the defect's charge seems to go from +5 to +3, then +2, then −2. (+5/+3) lies 3.04 eV above the valence-band top and 2.09 eV below the conduction-band bottom. It takes more than one electron at once (negative U), and there the charge +4 lies 0.93 eV higher. (+3/+2) lies 4.45 eV above the valence-band top and 0.68 eV below the conduction-band bottom. (+2/−2) isn't settled: at a charge of +1, a further electron may well be held like the one before it, but this method can't show by how much. The charge of −2 may not be stable at all, since the state at a charge of 0 may lie lower.", "Counting from the valence-band top, the study from r²SCAN's energies, in HSE06's gap of 5.03 eV on r²SCAN's structure, has (+5/+3) at 2.89 eV; (+3/+2) at 4.27 eV; (+2/−1) unsettled at 4.78 eV. That study's energy at a charge of +2 isn't plain r²SCAN's, whose self-interaction tends to spread a carrier. The trapped electron's energy is taken from its orbital, as calculated in the same structure without that carrier. Not all of that study's levels are settled.", "At a charge of −2, with one unpaired electron and 67% of the atoms' spin on one Nb, it has 2 O at 1.77 to 2.00 Å, and one O atom has moved 1.1 Å away from it. At a charge of +2, with one unpaired electron and 56% of the atoms' spin on one Nb, it has 3 O at 1.57 Å, and one Nb atom has moved 1.5 Å away from it. At a charge of +3, it has 3 O at 1.57 Å, and one Nb atom has moved 1.5 Å away from it. At a charge of +5, it has 4 O at 1.54 to 1.57 Å, and one Nb atom has moved 1.7 Å away from it.", "At a charge of −1 it can rearrange, but the best such structure that was found misses being stable by 0.18 eV where it comes nearest: it has 2 O at 1.82 to 1.98 Å, and one O atom has moved 1.1 Å away from it.", "The defect's own relaxation in HSE06 gained 0.17 eV at +5, 0.13 eV at +4, 0.13 eV at +3, 0.16 eV at +2, 0.09 eV at +1, 0.11 eV at 0, 0.08 eV at −1 and 0.23 eV at −2. With self-interaction taken out, the study in r²SCAN traps an electron 0.76 eV from the conduction-band bottom, at a charge of +2. Methods can differ by half an eV or more on such a carrier, even on one structure.", "At a charge of +2 the defect can capture a hole from the valence-band top, which frees 4.45 eV. The atoms then move, by 1.3 amu^½ Å in mass-weighted distance, and give 0.54 eV to phonons, so the emission peaks at 3.91 eV. Of that relaxation, 0.17 eV is the correction for the cell's size, mostly for the ions' polarisation beyond it. The motion and its forces are only those within the cell. By the forces that set off that motion, the phonons' mean energy is 92 meV, and so the Huang–Rhys factor is 5.9. That makes the band 0.52 eV wide at half its height in the cold, and 0.54 eV at 300 K. The two states' parabolas cross 7.1 eV up, which is the classical barrier to capture without light. Any error in HSE06's gap passes into these energies. Stiff modes rule the phonons' mean energy, so the Huang–Rhys factor is a lower bound. This hybrid's light, as it's calculated here, wasn't checked against measurement.", "At a charge of +5 the correction for the cell's size is 0.1 eV. It takes the charge as a point, and hasn't been tested here at so high a charge, so what rests on that state is less sure than usual.", "These further numbers aren't settled. By HSE06's own states, at +5, +4, +3, +2, +1, 0, −1 and −2, the metastable (+1/0) lies 0.57 eV below the conduction-band bottom, (+2/−2) lies 0.35 eV below the conduction-band bottom and (+2/+1) lies 0.73 eV inside the conduction band.", "In such a compound of Nb, HSE06's gap may be too wide as well as too narrow, and the levels' depths err with it."], "on DD-RSH-CAM": ["Our DFT code then relaxed the perfect cell and nine of the defect's structures in DD-RSH-CAM, on the same lattice. The perfect cell's atoms moved by up to 0.08 Å, which gained 1.75 eV, and the defect's structures were given the same moves beforehand. The valence-band top and the gap of 6.19 eV are DD-RSH-CAM's by our DFT code for the crystal's own cell, whose atoms were relaxed likewise, but on a k-mesh and with its symmetry kept. That widened the gap by 0.16 eV. DD-RSH-CAM's share of exact exchange falls from 100% at short range to 20% at long range, which is the inverse of the crystal's electronic permittivity, and is half way between at 0.3 Å. Where a band edge is made of d levels whose shell isn't full, DD-RSH-CAM's gap can be far too wide: by 1 to 3 eV in the monoxides from MnO to NiO (Liu et al., 2020, J. Phys.: Condens. Matter 32, 015502). In our tests it is 0.7 eV too wide in TiO₂, whose shell is empty, and in LiCoO₂, whose cobalt has no moment, it is 6.5 eV where HSE06 gives 4.2.", "At each structure's end our DFT code searched for a lower electronic state, with the net spin free. The atoms were held in that search, so it can miss a state that is lower only once they have moved. For the states that count it found none more than 0.03 eV lower.", "With r²SCAN, VASP also relaxed the states that are stable or nearly so in a larger supercell, of 190 atoms whose images lie 13.7 Å apart, and corrected them likewise. That changed their energies by +0.38 eV at +5, −0.06 eV at +4, −0.10 eV at +3, +0.07 eV at +2, −0.11 eV at +1 and −0.10 eV at −1. DD-RSH-CAM wasn't run in that cell, and its energies at those charges are given the same changes. A still larger cell might move a level by up to as much again, either way. Any other charge takes the change of the nearest one that was repeated without a trapped carrier, or of that one's earlier structure where the larger cell chose another. Where its own electron is spread and not trapped, that state takes the change of the one without it.", "As the Fermi level rises through the gap, the defect's charge seems to go from +5 to +3, then +2, then −2. (+5/+3) lies 3.87 eV above the valence-band top and 2.33 eV below the conduction-band bottom. It takes more than one electron at once (negative U), and there the charge +4 lies 0.99 eV higher. (+3/+2) lies 5.08 eV above the valence-band top and 1.11 eV below the conduction-band bottom. (+2/−2) isn't settled: at a charge of +1, a further electron may well be held like the one before it, but this method can't show by how much. Whatever that state's energy, the charges +2 and 0 cross 5.92 eV above the valence-band top and 0.27 eV below the conduction-band bottom. The charge of −2 may not be stable at all, since the state at a charge of +1 may lie lower.", "Counting from the valence-band top, the study from r²SCAN's energies, in HSE06's gap of 5.0 eV, has (+5/+3) at 2.89 eV; (+3/+2) at 4.27 eV; (+2/−1) unsettled at 4.78 eV. That puts (+5/+3) 2.14 eV and (+3/+2) 0.76 eV below HSE06's conduction-band bottom. That study's energy at a charge of +2 isn't plain r²SCAN's, whose self-interaction tends to spread a carrier. The trapped electron's energy is taken from its orbital, as calculated in the same structure without that carrier. Not all of that study's levels are settled.", "At a charge of −2, with one unpaired electron and 73% of the atoms' spin on one Nb, it has 2 O at 1.72 to 2.02 Å, and one O atom has moved 1.1 Å away from it. At a charge of +2, with one unpaired electron and 68% of the atoms' spin on one Nb, it has 3 O at 1.55 Å, and one Nb atom has moved 1.5 Å away from it. At a charge of +3, it has 3 O at 1.56 Å, and one Nb atom has moved 1.5 Å away from it. At a charge of +5, it has 4 O at 1.52 to 1.55 Å, and one Nb atom has moved 1.7 Å away from it.", "At a charge of −1 it can rearrange, but the best such structure that was found misses being stable by 0.36 eV where it comes nearest: it has 2 O at 1.76 to 2.00 Å, and one O atom has moved 1.1 Å away from it.", "The defect's own relaxation in DD-RSH-CAM gained 0.42 eV at +5, 0.24 eV at +4, 0.21 eV at +3, 0.35 eV at +2, 0.24 eV at +1, 0.47 eV at 0, 0.20 eV at −1 and 0.44 eV at −2. With self-interaction taken out, the study in r²SCAN traps an electron 0.76 eV from the conduction-band bottom, at a charge of +2. Methods can differ by half an eV or more on such a carrier, even on one structure.", "At a charge of +2 the defect can capture a hole from the valence-band top, which frees 5.08 eV. The atoms then move, by 1.3 amu^½ Å in mass-weighted distance, and give 0.76 eV to phonons, so the emission peaks at 4.33 eV. Of that relaxation, 0.16 eV is the correction for the cell's size, mostly for the ions' polarisation beyond it. The motion and its forces are only those within the cell. By the forces that set off that motion, the phonons' mean energy is 101 meV, and so the Huang–Rhys factor is 7.5. That makes the band 0.65 eV wide at half its height in the cold, and 0.67 eV at 300 K. The two states' parabolas cross 6.2 eV up, which is the classical barrier to capture without light. Any error in DD-RSH-CAM's gap passes into these energies. Stiff modes rule the phonons' mean energy, so the Huang–Rhys factor is a lower bound. This hybrid's light, as it's calculated here, wasn't checked against measurement.", "At a charge of +5 the correction for the cell's size is 0.1 eV. It takes the charge as a point, and hasn't been tested here at so high a charge, so what rests on that state is less sure than usual.", "These further numbers aren't settled. By DD-RSH-CAM's own states, at +5, +4, +3, +2, +1, 0, −1 and −2, (+2/−2) lies 0.64 eV below the conduction-band bottom, and (+2/+1) lies 0.54 eV inside the conduction band."]}, "run_times": ["HSE06 single point, with a search for lower states, in our DFT code, 2 runs (80 to 81 atoms): 359 to 362 s each on 8 vCPUs (AMD EPYC, Intel Xeon).", "HSE06 relaxation, with a search for lower states, in our DFT code, 10 runs (80 to 81 atoms): 281 to 2,571 s each on 8 vCPUs (AMD EPYC, Intel Xeon).", "HSE06 band edges of the host in our DFT code (10 atoms): 14 s on 16 vCPUs (AMD EPYC).", "HSE06 relaxation of the host's own cell in our DFT code (10 atoms): 31 s on 8 vCPUs (AMD EPYC).", "HSE06 band edges of the host in our DFT code (10 atoms): 104 s on 8 vCPUs (Intel Xeon).", "DD-RSH-CAM single point, with a search for lower states, in our DFT code, 2 runs (80 to 81 atoms): 265 to 384 s each on 8 vCPUs (AMD EPYC).", "DD-RSH-CAM relaxation, with a search for lower states, in our DFT code, 10 runs (80 to 81 atoms): 386 to 3,246 s each on 8 vCPUs (AMD EPYC, Intel Xeon).", "DD-RSH-CAM band edges of the host in our DFT code (10 atoms): 30 s on 16 vCPUs (AMD EPYC).", "DD-RSH-CAM relaxation of the host's own cell in our DFT code (10 atoms): 57 s on 8 vCPUs (AMD EPYC).", "DD-RSH-CAM band edges of the host in our DFT code (10 atoms): 84 s on 8 vCPUs (Intel Xeon).", "HSE06 single point of a reference in our DFT code (4 atoms): 20 s on 8 vCPUs (AMD EPYC).", "r²SCAN single point, with a search for lower states, in our DFT code, 5 runs (80 to 81 atoms): 29 to 117 s each on 8 vCPUs (AMD EPYC, Intel Xeon).", "r²SCAN single point of a reference in our DFT code (4 atoms): 3 s on 8 vCPUs (AMD EPYC)."]}